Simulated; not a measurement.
{"formula": "Li3AlN2", "space_group": "Ia-3", "property": "phonon spectrum", "method": {"name": "harmonic phonons by finite displacements in r²SCAN", "program": "The DFT code for the forces and phonopy 4.13 for the interpolation, with our own scripts for the force constants and sums", "known_error": "In our tests of r²SCAN on insulators without moments, the highest optical frequency at Γ, without any longitudinal shift, was typically 1.3% from the measured one (91 crystals) and the entropy at 298 K 1.2% (62), with nine in ten within about 6 and 4%, but one soft polar mode was 30% too low."}, "notes": ["The force constants are from frozen waves at 3 distinct wavevectors, on a superlattice that is at least 16 Å across.", "The LO–TO splitting is from Born charges and ε∞ found by perturbation theory with r²SCAN.", "The optical frequencies at Γ are without the shift of the longitudinal modes.", "The sums over the modes are given whether or not the crystal survives to each temperature, and leave out anharmonicity and thermal expansion.", "An instability between the calculated wavevectors could be missed, as could a weak one to a uniform strain.", "The Debye temperature is that of a Debye spectrum with the same mean frequency, and can lie far from the usual one, which rests on the sound waves.", "The dispersion's lines are in the reciprocal axes of the conventional cell, and run from Γ up to the wave that doubles the primitive cell. A point with * is interpolated, which is least sure for the lowest branches, and can make a real mode imaginary. At ζ = 0 the longitudinal modes have their shift for that direction. Only the lowest and the highest modes are listed, and … stands for the rest.", "The remaining notes are on the crystal's structure and ground state.", "The gap in r²SCAN is typically 20 to 30% too narrow, by our tests."], "values": {"has_imaginary_modes": false, "highest_frequency_cm-1": 860, "optical_frequencies_at_gamma_cm-1": [206, 227, 227, 227, 239, 239, 239, 252, 252, 252, 262, 262, 266, 266, 275, 278, 278, 278, 295, 295, 295, 322, 322, 322, 329, 329, 329, 334, 334, 335, 360, 360, 360, 370, 370, 370, 396, 396, 396, 401, 401, 401, 403, 406, 406, 406, 407, 407, 419, 419, 419, 427, 427, 427, 438, 438, 438, 438, 438, 449, 459, 459, 459, 463, 463, 463, 464, 464, 464, 471, 471, 471, 485, 485, 485, 494, 494, 499, 499, 499, 504, 510, 510, 518, 518, 518, 528, 531, 531, 531, 550, 550, 551, 551, 551, 564, 570, 570, 570, 578, 578, 581, 581, 581, 590, 590, 590, 593, 593, 593, 614, 614, 614, 624, 624, 624, 630, 630, 630, 660, 660, 660, 660, 665, 665, 677, 677, 677, 692, 692, 692, 708, 719, 719, 757, 757, 757, 808, 808, 808, 838], "highest_longitudinal_frequency_at_gamma_cm-1": 860, "frequencies_at_zone_boundary_cm-1": {"N": [149, 149, 177, 177, 226, 226, 231, 231, 242, 242, 256, 256, 261, 261, 267, 267, 282, 282, 289, 289, 302, 302, 306, 306, 315, 315, 322, 322, 326, 326, 328, 328, 335, 335, 341, 341, 350, 350, 354, 354, 364, 364, 371, 371, 381, 381, 400, 400, 407, 407, 414, 414, 417, 417, 419, 419, 430, 430, 434, 434, 442, 442, 450, 450, 453, 453, 464, 464, 469, 469, 472, 472, 482, 482, 498, 498, 500, 500, 509, 509, 516, 516, 520, 520, 525, 525, 529, 529, 531, 531, 539, 539, 542, 542, 551, 551, 559, 559, 567, 567, 570, 570, 574, 574, 580, 580, 588, 588, 591, 591, 599, 599, 606, 606, 615, 615, 628, 628, 632, 632, 635, 635, 649, 649, 657, 657, 672, 672, 679, 679, 685, 685, 693, 693, 708, 708, 744, 744, 760, 760, 821, 821, 845, 845], "H": [164, 191, 191, 191, 192, 192, 198, 198, 213, 213, 213, 235, 241, 241, 241, 271, 271, 271, 282, 282, 282, 284, 284, 284, 311, 311, 311, 320, 320, 330, 330, 330, 371, 371, 371, 374, 374, 374, 386, 386, 386, 402, 402, 406, 408, 408, 408, 411, 411, 411, 414, 414, 414, 435, 435, 435, 436, 436, 436, 436, 436, 451, 451, 451, 457, 457, 457, 468, 468, 468, 471, 471, 475, 475, 478, 489, 489, 489, 490, 490, 490, 497, 497, 497, 501, 517, 517, 517, 530, 531, 531, 531, 544, 544, 544, 564, 564, 564, 565, 565, 565, 567, 567, 589, 589, 589, 589, 589, 590, 603, 619, 619, 619, 625, 625, 625, 625, 625, 625, 643, 643, 643, 645, 645, 647, 647, 660, 660, 660, 675, 675, 675, 699, 699, 699, 700, 702, 778, 778, 778, 783, 851, 851, 851]}, "dispersion_cm-1": {"(ζ, 0, 0)": {"ζ = 0": [0, 0, 0, 206, 227, 227, 227, 239, 239, 239, 252, 252, 252, 262, 262, 266, 266, 275, 278, 278, 278, 295, 295, 295, 322, 322, 322, 329, 329, 329, 334, 334, "…", 743, 757, 757, 757, 808, 808, 838, 860], "ζ = 1/2*": [104, 105, 186, 203, 210, 219, 223, 234, 234, 237, 245, 245, 255, 259, 260, "…", 770, 802, 832, 842, 854], "ζ = 1": [164, 191, 191, 191, 192, 192, 198, 198, 213, 213, 213, 235, 241, 241, 241, 271, 271, 271, 282, 282, 282, 284, 284, 284, 311, 311, 311, 320, 320, 330, 330, 330, 371, 371, 371, 374, 374, 374, "…", 700, 702, 778, 778, 778, 783, 851, 851, 851]}, "(ζ, ζ, 0)": {"ζ = 0": [0, 0, 0, 206, 227, 227, 227, 239, 239, 239, 252, 252, 252, 262, 262, 266, 266, 275, 278, 278, 278, 295, 295, 295, 322, 322, 322, 329, 329, 329, 334, 334, "…", 743, 757, 757, 757, 808, 808, 838, 860], "ζ = 1/4*": [75, 93, 126, 207, 218, 225, 230, 239, 244, 245, 247, 252, 255, 265, 271, "…", 758, 815, 815, 839, 855], "ζ = 1/2": [149, 149, 177, 177, 226, 226, 231, 231, 242, 242, 256, 256, 261, 261, 267, 267, 282, 282, 289, 289, 302, 302, 306, 306, 315, 315, 321, 321, 326, 326, "…", 708, 708, 744, 744, 760, 760, 821, 821, 845, 845]}, "(ζ, ζ, ζ)": {"ζ = 0": [0, 0, 0, 206, 227, 227, 227, 239, 239, 239, 252, 252, 252, 262, 262, 266, 266, 275, 278, 278, 278, 295, 295, 295, 322, 322, 322, 329, 329, 329, 334, 334, "…", 743, 757, 757, 757, 808, 808, 838, 860], "ζ = 1/2*": [196, 196, 196, 196, 200, 200, 200, 200, 261, 261, 261, 261, 287, 287, 287, 287, 291, 291, 291, 291, 306, 306, 306, 306, 323, 323, 323, 323, 326, 326, 326, 326, 336, 336, 336, 336, 341, 341, 341, 341, 355, 355, 355, 355, 365, 365, 365, 365, 401, 401, 401, 401, 409, 409, 409, 409, 433, 433, 433, 433, "…", 668, 668, 668, 668, 684, 684, 684, 684, 702, 702, 702, 702, 750, 750, 750, 750, 832, 832, 832, 832], "ζ = 1": [164, 191, 191, 191, 192, 192, 198, 198, 213, 213, 213, 235, 241, 241, 241, 271, 271, 271, 282, 282, 282, 284, 284, 284, 311, 311, 311, 320, 320, 330, 330, 330, 371, 371, 371, 374, 374, 374, "…", 700, 702, 778, 778, 778, 783, 851, 851, 851]}}, "density_of_states": {"bin_width_cm-1": 50, "percent_of_modes": [0, 0, 1, 2, 5, 8, 9, 8, 11, 10, 12, 12, 8, 7, 2, 2, 2, 0]}, "mean_frequency_cm-1": 477, "mean_frequency_by_element_cm-1": {"Li": 469, "Al": 430, "N": 512}, "debye_temperature_of_the_mean_frequency_K": 915, "widest_gap_cm-1": 0, "zero_point_energy_meV_per_atom": 88.7, "vibrational_free_energy_meV_per_atom": {"50 K": 89, "100 K": 88, "200 K": 85, "298 K": 77, "600 K": 20, "1000 K": -108}, "vibrational_entropy_J_per_K_mol_atoms": {"50 K": 0.1, "100 K": 1.0, "200 K": 5.4, "298 K": 10.9, "600 K": 24.6, "1000 K": 36.5}, "isochoric_heat_capacity_J_per_K_mol_atoms": {"50 K": 0.3, "100 K": 2.9, "200 K": 10.9, "298 K": 16.3, "600 K": 22.2, "1000 K": 23.9}, "isochoric_specific_heat_at_298_K_J_per_g_K": 1.29, "mean_on_site_force_constant_N_per_m": {"Li": 98, "Al": 344, "N": 240}, "rms_displacement_along_one_axis_at_298_K_Å": {"Li": 0.093, "Al": 0.058, "N": 0.065}, "rms_displacement_along_one_axis_at_0_K_Å": {"Li": 0.076, "Al": 0.042, "N": 0.052}}, "structure": {"cell": {"a": 9.425}, "sites": [["Li", "48e", 0.1112, 0.1515, 0.3757], ["Al", "16c", 0.1154, 0.1154, 0.1154], ["N", "8a", 0, 0, 0], ["N", "24d", 0.217, 0, 0.25]], "relaxed_in": "r²SCAN", "starting_structure": "a measured one from the Crystallography Open Database"}, "ground_state": {"method": "r²SCAN", "program": "dft", "energy_above_hull_meV_per_atom": 0, "magnetic_order": "none"}, "notes_on_the_results": {"notes": ["The zone's boundary is listed only where a wave doubles the cell. The softest mode there has 37% of its kinetic energy on Al, 31% on Li and 31% on N, and moves the atoms mostly across the wavevector.", "The spectrum has no gap wider than 6 cm⁻¹."]}, "run_times": {"this_property": ["r²SCAN single point (48 atoms, 32 k-points): 11 s on 4 vCPUs (AMD EPYC).", "r²SCAN single point, 57 runs: from 9 s (48 atoms, 32 k-points) to 25 s (96 atoms, 16 k-points) on 16 vCPUs (AMD EPYC), summing to 16 min.", "r²SCAN DFPT permittivity and Born charges with their ground state (48 atoms, 3×3×3 k-mesh, further k-points of its own for the field's response): 13 s on 16 vCPUs (AMD EPYC).", "phonopy, phonon spectrum and thermal properties from given force constants (48 atoms): 8 s on 4 vCPUs (AMD EPYC).", "phonopy, phonon density of states from given force constants (48 atoms): 3 s on 4 vCPUs (AMD EPYC).", "phonopy, phonon dispersion from given force constants (48 atoms): 3 s on 4 vCPUs (AMD EPYC).", "Together these used 4.3 vCPU-hours."]}}